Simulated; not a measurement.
{"formula": "La2Ni3GaSi4", "space_group": "P-4m2", "property": "relaxed structure and formation energy", "method": {"name": "r²SCAN", "program": "dft", "known_error": "On alloys and other crystals with few anions or none in our tests, it missed measured formation enthalpies by 0.05 eV per atom and volumes by 1.5% on average. Its competing phases and elements may have used any of our builds. Put on one zero, their energies agreed within 0.13 meV per atom in nine of ten, but about one magnetic run in fifty ended in another state."}, "notes": ["A learned potential took the relaxation's first steps, and DFT finished it. No distortion of lower symmetry was looked for, except any that an order of spins or orbitals brings, so the crystal may be unstable against one.", "The hull is built from a list of measured and predicted phases of these elements, in the same method. Most of those were relaxed by a learned potential and then loosely by DFT, which in a few left the potential's cell as it was.", "In our tests the cohesive energies of 22 transition metals missed by 0.4 eV per atom on average, and a compound carries its elements' errors in proportion.", "The states at the Fermi level are averaged over about 0.1 eV.", "A label such as Ni1 counts that element's sites, in the structure's order.", "Our list of phases has no other structure of this formula, so none was compared."], "structure": {"cell": {"a": 4.098, "c": 9.878}, "sites": [["La", "2g", 0, 0.5, 0.2579], ["Ni", "1a", 0, 0, 0], ["Ni", "2g", 0, 0.5, 0.6163], ["Ga", "1b", 0.5, 0.5, 0], ["Si", "1c", 0.5, 0.5, 0.5], ["Si", "1d", 0, 0, 0.5], ["Si", "2g", 0, 0.5, 0.8581]], "relaxed_in": "r²SCAN", "before_relaxation": {"source": "a guess, made by putting other elements into a known structure and scaling its cell", "space_group": "P-4m2", "cell": {"a": 4.164, "c": 9.659}, "sites": [["La", "2g", 0, 0.5, 0.253], ["Ni", "1a", 0, 0, 0], ["Ni", "2g", 0, 0.5, 0.6181], ["Ga", "1b", 0.5, 0.5, 0], ["Si", "1c", 0.5, 0.5, 0.5], ["Si", "1d", 0, 0, 0.5], ["Si", "2g", 0, 0.5, 0.8623]]}}, "values": {"formation_energy_eV_per_atom": -0.749, "energy_above_hull_meV_per_atom": 9, "cohesive_energy_eV_per_atom": 5.08, "band_gap_eV": 0.0, "states_at_fermi_level_per_eV_per_atom": 0.38, "unenhanced_sommerfeld_coefficient_mJ_per_K2_per_mol_of_atoms": 0.9, "density_g_per_cm3": 6.37, "volume_Å3_per_atom": 16.59, "magnetic_order": "none", "dimensions_of_bonding": 3, "is_polar": false, "nearest_neighbours_Å": {"Ni–Si": 2.35, "Ga–Si": 2.48, "La–Si": 3.12}, "neighbours": {"La": "8 Si (4 at 3.12 and 4 at 3.15 Å), 6 Ni (4 at 3.15 and 2 at 3.27 Å) and 2 Ga at 3.27 Å", "Ni1": "4 Si at 2.48 Å, 4 Ga at 2.90 Å and 4 La at 3.27 Å", "Ni2": "5 Si (4 at 2.35 and 1 at 2.39 Å) and 4 La at 3.15 Å", "Ga": "4 Si at 2.48 Å, 4 Ni at 2.90 Å and 4 La at 3.27 Å", "Si1 and Si2": "4 Ni at 2.35 Å, 4 Si at 2.90 Å and 4 La at 3.15 Å", "Si3": "3 Ni (1 at 2.39 and 2 at 2.48 Å), 2 Ga at 2.48 Å and 4 La at 3.12 Å"}, "shortest_distances_of_other_pairs_Å": {"Ni–Ni": 3.7}, "lowest_mixture_of_other_formulas": [{"formula": "La2Ni3Si5", "space_group": "Ibam", "share_of_atoms": 0.381, "formation_energy_eV_per_atom": -0.765, "structure_is_by_analogy": true}, {"formula": "LaNiSi2", "space_group": "Cmcm", "share_of_atoms": 0.305, "formation_energy_eV_per_atom": -0.832, "structure_is_from": "the Materials Project"}, {"formula": "LaNi5Si3", "space_group": "Cmcm", "share_of_atoms": 0.171, "formation_energy_eV_per_atom": -0.698, "structure_is_from": "Alexandria"}, {"formula": "La2NiGa7", "space_group": "I4_1md", "share_of_atoms": 0.143, "formation_energy_eV_per_atom": -0.656, "structure_is_by_analogy": true}], "energy_above_that_mixture_meV_per_atom": 9}, "notes_on_the_results": {"notes": ["The formation energy is relative to double hcp La, ferromagnetic fcc Ni, α-Ga and diamond Si.", "No lower state came from starting with parallel or opposed spins."]}, "run_times": {"relaxation_and_ground_state": ["The learned potential PET-OMat, first guess at the structure, which DFT may not use (10 atoms): 7 s on 4 vCPUs (AMD EPYC).", "r²SCAN single point, 10 runs: from 10 s (10 atoms, 64 k-points, spin-polarised) to 36 s (20 atoms, 98 k-points, spin-polarised, light settings) on 4 vCPUs (AMD EPYC), summing to 3.1 min.", "r²SCAN single point (20 atoms, 128 k-points, spin-polarised, light settings): 22 s on 16 vCPUs (AMD EPYC).", "r²SCAN relaxation (10 atoms, 256 k-points, 4 steps): 8 s on 16 vCPUs (AMD EPYC).", "r²SCAN single point with band energies (10 atoms, 256 k-points, bands at 148 k-points): 12 s on 16 vCPUs (AMD EPYC).", "Together these used 24 vCPU-minutes."]}}